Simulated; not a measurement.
{"formula": "K3AlP2", "space_group": "P-1", "property": "point defect", "of": {"defect": "interstitial P"}, "method": {"name": "r²SCAN+rVV10 supercell at one k-point, searched from several starting structures in PBEsol, corrected for its size, and set against HSE06's band edges", "program": "VASP 6.6.1, with our DFT code for the band edges and the permittivity, and pydefect 0.10.1 for the correction", "known_error": "This sort of defect wasn't checked systematically, but donors' levels deeper than 0.1 eV were 0.4 eV from measured ones on average, and anion vacancies' 0.6 eV, and localised holes were up to 0.8 eV too deep; formation energies were 0.5 eV off for Schottky and Frenkel pairs, nearly all in halides, and a like calculation of neutral oxygen vacancies was 0.8 eV off."}, "notes": ["Charges from +3 to −3 were calculated, in a supercell of 96 atoms whose images lie 12.3 Å apart. There, at one mean-value k-point, away from Γ, VASP relaxed 23 defect structures with PBEsol, and then, with r²SCAN+rVV10, the best at each charge that the defect held. A relaxation stops, often at its first step in the second functional, once it is predicted to gain under 4 meV more in the first or 8 meV in the second, and that gain is counted. One that runs out of steps may have up to 50 meV left. The size correction (after Kumagai and Oba) uses a static permittivity of 8.7 to 13.0 by axis.", "Only its likeliest places were calculated, so a lower one may have been missed. Only the nearest neighbours are listed, so longer bonds may be left out."], "caution": "Some of these results are doubtful; see the notes after them.", "values": {"host_band_gap_eV": 1.41, "stable_charges": [0, -1], "further_charges_may_be_stable": true, "transition_levels": [{"charges": "0/-1", "above_valence_band_eV": 0.79, "below_conduction_band_eV": 0.61, "kind": "hole localised at the defect"}], "formation_energy_with_fermi_level_at_valence_band_top_eV": {"+1": 0.98, "0": 0.38, "-1": 1.17, "-2": 3.46, "-3": 4.5}, "formation_energy_with_fermi_level_in_mid_gap_eV": 0.38, "growth_for_these_energies": {"favours_the_defect": "most", "chemical_potentials_from_elements_at_0_K_eV": {"P": -0.86}, "in_equilibrium_with": ["solid K₃Al₂P₃ (structure by analogy)", "solid K₅P₄ (structure by analogy)"]}, "opposite_growth": {"chemical_potentials_from_elements_at_0_K_eV": {"P": -1.75}, "in_equilibrium_with": ["elemental K", "solid K₃Al₂P₃ (structure by analogy)"], "adds_to_formation_energy_eV": 0.9}, "unpaired_electrons": {"0": 1, "-1": 0}, "capture_of_a_carrier": {"charge_before": 0, "captures": "electron", "zero_phonon_line_eV": 0.61, "relaxation_energy_eV": 0.38, "mean_phonon_energy_meV": 40, "huang_rhys_factor": 9.5, "classical_barrier_to_nonradiative_capture_eV": 0.04, "emission_peak_if_radiative_eV": null, "emission_width_at_300_K_eV": null}}, "structure": {"cell": {"a": 8.789, "b": 11.744, "c": 15.141, "alpha": 72.58, "beta": 73.25, "gamma": 71.86}, "sites": [["K", "2i", 0.0134, 0.3792, 0.0851], ["K", "2i", 0.0092, 0.425, 0.6597], ["K", "2i", 0.0367, 0.0813, 0.2432], ["K", "2i", 0.1552, 0.0842, 0.807], ["K", "2i", 0.1785, 0.9197, 0.4719], ["K", "2i", 0.2809, 0.2485, 0.8818], ["K", "2i", 0.31, 0.7624, 0.1821], ["K", "2i", 0.3222, 0.398, 0.194], ["K", "2i", 0.326, 0.6217, 0.482], ["K", "2i", 0.3371, 0.573, 0.7448], ["K", "2i", 0.4642, 0.9004, 0.6504], ["K", "2i", 0.4796, 0.1075, 0.0874], ["Al", "2i", 0.0927, 0.8574, 0.9912], ["Al", "2i", 0.1399, 0.2669, 0.4462], ["Al", "2i", 0.3434, 0.6114, 0.9904], ["Al", "2i", 0.3491, 0.2213, 0.5748], ["P", "2i", 0.0126, 0.7072, 0.6568], ["P", "2i", 0.0911, 0.6615, 0.1056], ["P", "2i", 0.1363, 0.1286, 0.5918], ["P", "2i", 0.1722, 0.0128, 0.0377], ["P", "2i", 0.2805, 0.7803, 0.8576], ["P", "2i", 0.3422, 0.3688, 0.4307], ["P", "2i", 0.406, 0.4092, 0.9604], ["P", "2i", 0.4954, 0.828, 0.318]], "relaxed_in": "r²SCAN+rVV10", "starting_structure": "a measured one from the Crystallography Open Database"}, "ground_state": {"method": "r²SCAN+rVV10", "program": "our DFT code", "energy_above_hull_meV_per_atom": 0, "magnetic_order": "none"}, "notes_on_the_results": {"notes": ["Aligned by the mean electrostatic potential, HSE06's valence-band top lies 0.29 eV below r²SCAN+rVV10's, and its conduction-band bottom 0.11 eV above r²SCAN+rVV10's, whose gap is 1.01 eV with the supercell's settings. Unless it is said below, a deep level stays put while those edges move, so its depth changes by that edge's shift.", "At the level (0/−1) the hole is localised on a pair of P that were 2.30 Å apart. Its energy is taken from the orbital that it empties, in the distorted cell with that orbital filled, since r²SCAN would spread it out, and moves with the valence-band top from r²SCAN to HSE06. It isn't known whether the defect can turn positive, since no starting structure put a second hole into the first one's distortion.", "At a charge of −1, it has 1 P at 2.30 Å and 1 Al at 2.32 Å. At a charge of 0 the defect has the localised hole. It is shared by two P, which close from 2.30 to 2.18 Å and hold 35% and 28% of its orbital. Farther out, one K at 5.52 Å moves most, by 0.23 Å.", "At a charge of −3 it or the atoms near it can rearrange, but the best such structure that was found misses being stable by 0.52 eV where it comes nearest: it has 2 Al at 2.40 Å and 5 K at 3.03 to 3.25 Å, and 3 K atoms have moved 1.2 to 1.5 Å off their sites.", "From its element at 0 K, whatever else that would form, it costs 0.86 eV less.", "At a charge of 0 the defect can capture an electron from the conduction-band bottom, which frees 0.61 eV. The atoms then move, by 2.7 amu^½ Å in mass-weighted distance, and give 0.38 eV to phonons, so the emission peaks at 0.24 eV. Of that relaxation, 0.14 eV is the correction for the cell's size, mostly for the ions' polarisation beyond it. The motion and its forces are only those within the cell. By the forces that set off that motion, the phonons' mean energy is 40 meV, and so the Huang–Rhys factor is 9.5. That makes the band 0.29 eV wide at half its height in the cold, and 0.36 eV at 300 K. The two states' parabolas cross 0.04 eV up, which is the classical barrier to capture without light. Any error in HSE06's gap passes into these energies. Stiff modes rule the phonons' mean energy, so the Huang–Rhys factor is a lower bound. By these energies so much of what the capture frees goes to phonons that it would hardly give light, so its peak and width are only for information. In our tests in GaN, this method's emission peaks were 0.15 to 0.9 eV too low.", "By this method a hole also traps itself in the perfect crystal, by perhaps 0.18 eV, so no more than the rest of its depth binds it to the defect.", "With the Fermi level less than 0.24 eV below the conduction-band bottom its energy is below zero, so it would form until it had pushed the Fermi level back.", "The remaining notes are on the crystal's structure and ground state.", "An estimate puts this formula's other structure higher. It rests on a stored DFT result in our DFT code's r²SCAN, shifted by a fit to the scale of our DFT code's r²SCAN+rVV10. Only the shift depends on a structure that a learned potential relaxed.", "At its size, the gap in r²SCAN+rVV10 is typically 20 to 40% too narrow, by our tests, and can be under half the real one."]}, "run_times": {"this_property": ["Our DFT code, r²SCAN single point, 2 runs (48 atoms): 13 s (8 k-points) and 27 s (32 k-points) on 16 vCPUs (AMD EPYC).", "Our DFT code, r²SCAN single point with band energies, 3 runs (48 atoms): from 16 s (8 k-points, bands at 7 k-points) to 35 s (8 k-points, bands at 40 k-points) on 16 vCPUs, summing to 72 s.", "Our DFT code, HSE06 single point (48 atoms, 4 k-points): 3.8 min on 32 vCPUs (Intel Xeon).", "Our DFT code, r²SCAN DFPT Γ-point phonons, permittivity and Born charges with their ground state (48 atoms, 18 k-points, further k-points of its own for the field's response): 13 min on 16 vCPUs (Intel Xeon).", "pydefect, finite-size charge corrections, 32 runs: 2 to 6 s each on 4 vCPUs, summing to 81 s.", "Its runs, timed or not, include those on the perfect crystal, and any on an element, but not those behind its hull of competing phases."]}}